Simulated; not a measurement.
{"formula": "Sc8CN3S3", "space_group": "R-3m", "property": "optical response and colour of a metal", "method": {"name": "r²SCAN", "program": "dft", "known_error": "In our tests on 21 metals, its reflectance near 633 nm missed the measured one by 4 percentage points in the median, but by 19 to 28 in copper, TiN and AuAl₂, and in an earlier test by 38 in VN."}, "notes": ["The spectrum is that of independent particles, without local fields or spin–orbit coupling. The free electrons' damping isn't calculated, but taken as 0.1 eV. The transitions between bands are smeared by 0.1 eV, and their lifetimes, which would smooth peaks and dips, are left out.", "A reflectance is a flat surface's at normal incidence, and the colour is that of its mirror reflection in daylight. They and ε are means over polarisations. The film is free-standing and has that mean ε, and the sunlight is AM1.5G. The sphere is far smaller than the wavelength, and a value for a range is a mean over photon energy. The dip is the lowest clear local minimum from 390 to 750 nm, and its place is only rough.", "The lowest plasmon is taken as the first energy at which ε₁ rises through zero with an ε₂ under 2, or under 5 if that zero is sharp. The strongest peak of energy loss can lie far higher. Over 8 eV ε₁ often grazes zero, so the plasmon can be many eV wide, and another zero could have counted. Its energy hasn't been tested against measurement."], "structure": {"cell": {"a": 6.708, "c": 17.375}, "sites": [["Sc", "6c", 0, 0, 0.2665], ["Sc", "18h", 0.1658, 0.8342, 0.597], ["C", "3a", 0, 0, 0], ["N", "9e", 0.5, 0, 0], ["S", "9d", 0.5, 0, 0.5]], "relaxed_in": "r²SCAN", "starting_structure": "a calculated one from the Alexandria database"}, "values": {"unscreened_plasma_energy_of_free_electrons_eV": 3.22, "least_unscreened_plasma_energy_over_polarisations_eV": 2.38, "polarisation_of_plasmon_and_onset": "across c", "lowest_plasmon_eV": 15.25, "interband_onset_eV": null, "reflectance_percent": {"450 nm": 24, "550 nm": 26, "633 nm": 23, "650 nm": 25}, "permittivity_at_633_nm": {"ε1": 3.4, "ε2": 4.6}, "dip_in_reflectance": {"wavelength_nm": 410, "reflectance_percent": 21}, "interband_ε2": {"0.5 eV": 38, "0.75 eV": 15, "1 eV": 9.0, "1.25 eV": 4.5, "1.5 eV": 4.5, "2 eV": 4.4, "3 eV": 4.1, "5 eV": 7.3}, "colour_CIELAB": {"L*": 57, "a*": -7, "b*": 1, "C*": 7}, "sunlight_absorbed_by_an_opaque_piece_percent": 61, "daylight_through_a_10_nm_film_percent": 56, "width_of_hyperbolic_range_eV": 0.0, "absorption_of_a_small_sphere_in_water_um2_per_um3": {"400 to 700 nm": 16, "700 to 1350 nm": 16}, "mean_interband_ε2_from_800_to_2500_nm": 11}, "ground_state": {"method": "r²SCAN", "program": "dft", "energy_above_hull_meV_per_atom": 39, "magnetic_order": "none"}, "notes_on_the_results": {"notes": ["The free electrons' plasma energy is 3.22 eV (3.6 across c and 2.4 along c). The plasmon is given for light polarised across c, where the crystal conducts best. That polarisation's ε₁ first rises through zero at 1.61 eV, but with an ε₂ of 5.3 that is too damped to count as a plasmon. The lowest zero that is sharp, or has little loss, is the plasmon at 15.25 eV.", "Up to 8 eV, the mean ε₂ of the transitions between bands has local peaks of 7.1 at 2.4 eV and 7.7 at 4.5 eV. For light polarised across c, the ε₂ of the transitions between bands is already over 1 at 0.3 eV, the lowest energy that is looked at, so no onset is given. A clear window, in which it stays under 1 just above the plasmon, is looked for only where the plasmon lies under 5 eV.", "At 633 nm, depending on the polarisation, it reflects 20% across c and 29% along c, a contrast of 9 points.", "Between 0.5 and 5 eV, a small sphere of it in water absorbs with its most prominent peak at 1.36 eV, where its cross-section for each volume is 23 μm² per μm³ and ε is −3.4 + 4.7i for the polarisation that absorbs most. By 5 eV that cross-section has risen further, to 38. The sphere's plasmon needs ε₁ near −3.5 and a small ε₂.", "From 1.21 eV to 1.61 eV, ε₁ is negative for one polarisation and positive for another, and that is the widest of several such stretches. But to count as hyperbolic it has to be larger in size than ε₂ in both, and no such range is 0.05 eV wide. Within that stretch it comes nearest at 1.33 eV, where ε is −4.3 + 4.8i across c and 2.9 + 3.3i along c."]}, "run_times": {"this_property": ["r²SCAN single point with independent-particle optics (15 atoms, 320 k-points, 173 bands, k·p interpolation between the k-points): 2.0 min on 4 vCPUs (AMD EPYC)."]}}